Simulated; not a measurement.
{"formula": "K2Ag4S3", "space_group": "C2/m", "property": "point defect", "of": {"defect": "K vacancy", "site": ["K", "4i", 0.1679, 0, 0.3404]}, "method": {"name": "HSE06 supercell at one k-point, with the atoms held where r²SCAN left them after a search in PBEsol, and corrected for its size", "program": "VASP 6.6.1, with our DFT code for the band gap and the permittivities, and pydefect 0.10.1 for the correction"}, "notes": ["A shallow level's depth isn't the hybrid's own, since the model takes its mass and permittivity from the study in r²SCAN.", "The remaining notes are on the crystal's structure and ground state.", "r²SCAN puts Cu's and Ag's filled d levels too high, so such a compound's gap is typically 0.6 to 1.1 eV too narrow, and can close."], "caution": "Some of these results are doubtful; see the notes after them.", "structure": {"cell": {"a": 17.573, "b": 4.265, "c": 11.586, "beta": 108.25}, "sites": [["K", "4i", 0.1679, 0, 0.3404], ["K", "4i", 0.3134, 0, 0.1587], ["Ag", "4i", 0.092, 0, 0.0111], ["Ag", "4i", 0.0888, 0, 0.5848], ["Ag", "4i", 0.4777, 0, 0.8677], ["Ag", "4i", 0.4868, 0, 0.6223], ["S", "4i", 0.0332, 0, 0.7753], ["S", "4i", 0.3378, 0, 0.886], ["S", "4i", 0.354, 0, 0.4595]], "relaxed_in": "r²SCAN", "starting_structure": "a measured one from the Crystallography Open Database"}, "values": {"host_band_gap_eV": 0.88, "stable_charges": [0, -1], "transition_levels": [{"charges": "0/-1", "above_valence_band_eV": 0.03, "below_conduction_band_eV": 0.85, "kind": "shallow acceptor"}]}, "ground_state": {"method": "r²SCAN", "program": "our DFT code", "energy_above_hull_meV_per_atom": 0, "magnetic_order": "none"}, "notes_on_the_results": {"notes": ["Charges from +1 to −1 were calculated, in a supercell of 54 atoms whose images lie 10.9 Å apart. There, at one mean-value k-point, away from Γ, VASP relaxed six defect structures with PBEsol, and then, with r²SCAN, the best at each charge that the defect held. A relaxation stops, often at its first step in the second functional, once it is predicted to gain under 4 meV more in the first or 8 meV in the second, and that gain is counted. One that runs out of steps may have up to 50 meV left. The size correction (after Kumagai and Oba) uses a static permittivity of 8 to 22 by axis, from our DFT code's perturbation theory with r²SCAN. That functional gives this crystal a direct gap of only 0.38 eV, so the permittivity is a rough one, from a coarse k-mesh that avoids the points of high symmetry. Of two sites it is on the one that is lowest at a charge of −1, by 0.12 eV in PBEsol. Its other charges were started only there, and on another site its levels may differ.", "VASP then ran HSE06 on two of the defect's structures and on the perfect cell, with the atoms held. Those are the states that were stable in r²SCAN or might become so, and the hybrid hasn't tested any other charge. The valence-band top is the perfect cell's highest level, moved by r²SCAN's step from its k-point to the true top, and the gap of 0.9 eV is HSE06's by our DFT code.", "As the Fermi level rises through the gap, the defect's charge goes from 0 to −1. (0/−1) is shallow: no deeper state of its hole was found, and a hydrogen-like model with a calculated band mass of 0.39 free-electron masses binds it by roughly 0.027 eV. No positive state was found to be stable in the gap.", "Counting from the valence-band top, the study from r²SCAN's energies, in the same gap, has (0/−1) shallow, about 0.027 eV from the valence-band top by a hydrogen-like model.", "At a charge of −1, its 6 nearest S (at first 3.13 to 3.36 Å away) move by 0.1 to 0.3 Å outwards, its 6 nearest Ag (at first 3.52 to 3.63 Å away) move by up to 0.6 Å inwards, and its nearest K (at first 3.79 Å away) moves about 0.15 Å inwards.", "In HSE06 some of the charge is in a band at a charge of 0, so that state is left out.", "These further numbers aren't settled. A state at a charge of 0 isn't counted, since some of the charge is in a band. If it is counted, then by HSE06's own states, at 0 and −1, (0/−1) lies 0.12 eV above the valence-band top. The energy of so spread a hole depends on the cell. At its one k-point, the perfect crystal's highest filled level lies 0.12 eV below the valence-band top, and the hole gains up to 0.11 eV by exchange with itself."], "on_the_method": {"known_error": "This sort of defect wasn't checked systematically, but donors' levels deeper than 0.1 eV were 0.3 eV from measured ones on average, and anion vacancies' 0.5 eV."}}, "run_times": {"this_property": ["Our DFT code, r²SCAN single point (18 atoms, 36 k-points): 22 s on 4 vCPUs (Intel Xeon).", "Our DFT code, HSE06 single point, 2 runs (18 atoms, 60 k-points): 3.1 to 3.4 min each on 32 vCPUs (Intel Xeon).", "Our DFT code, r²SCAN single point with band energies (18 atoms, 60 k-points, bands at 4 k-points): 51 s on 4 vCPUs (Intel Xeon).", "Our DFT code, r²SCAN DFPT permittivity and Born charges with their ground state (18 atoms, 25 k-points): 9.2 min on 16 vCPUs (Intel Xeon).", "Our DFT code, r²SCAN DFPT Γ-point phonons with their ground state (18 atoms, 25 k-points): 14 min on 16 vCPUs (AMD EPYC).", "pydefect, finite-size charge corrections, 6 runs: 2 to 3 s each on 4 vCPUs, summing to 15 s.", "Its runs, timed or not, include those on the perfect crystal, and the semilocal search for the defect's structures."]}}